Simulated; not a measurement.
{"molecule": "MgCl(OSiMe3)", "what": "The cross section and rate for the ionisation of chloro(trimethylsiloxo)magnesium by electrons, with its polarisability, in the gas", "formula": "C3H9ClMgOSi", "ligands": {"OSiMe3": "trimethylsiloxo"}, "about": "Each species is calculated as one molecule in vacuum, in its lowest form found. Molecules are chosen to fill series, and some have never been made.", "series": ["The ions of MCl(OSiMe3), in the gas", "The ions of MgClX, in the gas"], "method": {"structure": "The lowest form found of the neutral, a singlet, from starts that the learned potential OrbMol-v2 proposed. It was relaxed in ωB97X-D3(BJ), in PySCF.", "cross_section": "The binary-encounter-Bethe (BEB) model of Kim and Rudd (Phys. Rev. A 50, 3954), a formula with no fitted constant, on the binding and kinetic energies of Hartree–Fock orbitals from PySCF 2.15.1. Those are in def2-TZVP. The level with the largest share (96%) of the orbital that ωB97X-D3(BJ)'s ion lacks is moved to ωB97M-V's vertical ionisation energy, as is any that lies above that, and the others keep Hartree–Fock's energies, which are often too deep. The rates depend strongly on those levels, so they're rougher than the peak. It's the total over all the ions that a collision gives, but leaves out excitation followed by autoionisation. Orbitals of like energies are listed together. Atoms beyond Ne have that basis uncontracted, and SBKJC core potentials, after Huo and Kim (Chem. Phys. Lett. 319, 576). Ionisation from those cores is left out.", "on_G₀W₀'s_levels": "The same sum, on ωB97X-D3(BJ)'s orbitals in that basis, with their binding energies from PySCF's G₀W₀ (density-fitted, by analytic continuation), and with no level moved. Each estimates a band of the photoelectron spectrum, without spin–orbit coupling, though beyond about 20 eV a real band often breaks up into satellites. Levels that DFT puts deeper than 40 eV only keep DFT's energies, and are marked so. A level's make-up is Löwdin's, in the free atoms' orbitals.", "dipole_and_polarisability": "ωB97M-V without its VV10 term, in PySCF, with all electrons in x2c-TZVPPall and diffuse functions. The polarisability is the electronic part alone, from the dipole in small static fields."}, "checks_against_measurements": ["On 13 measured peak cross sections of main-group molecules (etchants, CO2 and halides of Si, Ga, Ge and Sn), BEB on Hartree–Fock's levels is off by a mean of 1.54 Å² (20.6%), and it misses the limits that were set beforehand (20% in values, 50% in their differences, and 85% of those with the right sign). Its mean signed error is -9.8%, and its largest is 3.71 Å². Its differences between related molecules are 38% off, and 10 of the 11 that are clearly not zero have the right sign. On those 13, BEB on G₀W₀'s levels is off by 22.7%, and misses the limits too. On 7 more (alcohols, oxides of nitrogen and C2H2), which are too few to judge, the two are off by 12.5% and 20.6%, or 16.1% and 19.5% with a rough value for SiMe4.", "The rates, and the cross sections away from the peak, aren't checked.", "On 240 measured photoelectron bands up to 20 eV, of 50 small closed-shell molecules with no metal (matched in order), G₀W₀ is off by a mean of 0.24 eV (1.6%) and at most 1.0 eV, which passes the limit of 3% that was set beforehand. On 58 measured first bands of closed shells, many with heavy atoms, G₀W₀ is off by a mean of 0.15 eV (1.3%) and at most 0.5 eV, which passes the limit of 3% that was set beforehand. Radicals' aren't checked.", "On 16 measured polarisabilities (of hydrides, halides, three metallocenes and OsO4), ωB97M-V is off by a mean of 0.31 Å³ (3.6%), which passes the limit of 6% that was set beforehand, as do its trends. It had no case like this one, so this counts as unchecked."], "vertical_ionisation_energy_eV": {"ωB97M-V": 9.8, "PBE0-D3(BJ)": 9.48, "r²SCAN-D4": 9.18, "B2GP-PLYP-D3(BJ)": 9.82, "CCSD(T)": 9.99}, "Hartree–Fock_orbitals_[binding_eV,kinetic_eV,electrons]": [[11.0, 35.6, 4, "moved to the ionisation energy"], [12.1, 21.7, 4], [13.2, 23.1, 2], [13.2, 44.1, 4], [14.0, 34.0, 2], [14.1, 26.5, 2], [14.6, 27.2, 4], [15.2, 25.2, 6], [17.7, 38.0, 2], [24.8, 32.9, 4], [25.9, 29.8, 2], [28.4, 14.3, 2], [34.1, 71.8, 2], [304.5, 435.9, 6], [557.9, 794.4, 2]], "BEB_cross_section_Å²": {"10 eV": 0.0496, "12 eV": 0.583, "15 eV": 2.41, "20 eV": 7.07, "30 eV": 13.2, "50 eV": 18.1, "70 eV": 19.0, "100 eV": 18.3, "200 eV": 14.3, "500 eV": 8.27, "1000 eV": 4.98}, "its_peak": {"eV": 71, "Å²": 19.0}, "BEB_rate_coefficient_for_Maxwellian_electrons_m³_per_s": {"kT = 2 eV": {"value": 4e-16, "with_the_methods'_highest_and_lowest_ionisation_energies": [3.7e-16, 5.3e-16]}, "kT = 3 eV": {"value": 3.5e-15, "with_the_methods'_highest_and_lowest_ionisation_energies": [3.4e-15, 4.2e-15]}, "kT = 5 eV": {"value": 2.5e-14, "with_the_methods'_highest_and_lowest_ionisation_energies": [2.4e-14, 2.7e-14]}, "kT = 10 eV": {"value": 1.3e-13, "with_the_methods'_highest_and_lowest_ionisation_energies": [1.3e-13, 1.4e-13]}}, "on_G₀W₀'s_levels": {"G₀W₀_levels_[binding_eV,kinetic_eV,electrons,make-up]": [[10.2, 39.9, 4, "52% C 2p, 30% O 2p"], [11.7, 21.9, 4, "98% Cl 3p"], [12.0, 42.8, 4, "55% O 2p, 23% C 2p"], [12.6, 27.2, 2, "74% Cl 3p"], [13.0, 33.8, 2, "33% C 2p, 25% O 2p"], [13.4, 27.2, 2, "58% C 2p, 40% H 1s"], [13.8, 27.0, 4, "57% C 2p, 35% H 1s"], [14.3, 25.0, 6, "55% C 2p, 30% H 1s"], [16.1, 35.3, 2, "42% O 2p, 27% C 2p"], [21.9, 33.8, 4, "51% C 2s, 37% H 1s"], [22.7, 30.6, 2, "49% C 2s, 33% H 1s"], [24.2, 14.4, 2, "95% Cl 3s"], [28.7, 72.1, 2, "79% O 2s"], [278.6, 435.5, 6, "99% C 1s", "DFT's"], [521.5, 793.9, 2, "100% O 1s", "DFT's"]], "BEB_cross_section_Å²": {"12 eV": 0.483, "15 eV": 2.97, "20 eV": 8.07, "30 eV": 14.8, "50 eV": 19.9, "70 eV": 20.7, "100 eV": 19.9, "200 eV": 15.4, "500 eV": 8.87, "1000 eV": 5.33}, "its_peak": {"eV": 69, "Å²": 20.7}, "BEB_rate_coefficient_for_Maxwellian_electrons_m³_per_s": {"kT = 2 eV": 4.3e-16, "kT = 3 eV": 4e-15, "kT = 5 eV": 2.8e-14, "kT = 10 eV": 1.5e-13}, "agreement": "Its first level, at 10.17 eV, is 4% above ωB97M-V's vertical ionisation energy without its spin–orbit shift. Its peak is 9% above that on Hartree–Fock's levels, and its rate at kT = 3 eV is 12% above theirs."}, "in_ωB97M-V": {"dipole_moment_D": 0.98, "mean_polarisability_Å³": 14.8}, "atoms_in_ωB97X-D3(BJ)_Å": "Mg 0.000 0.000 0.000; Cl -0.158 0.593 -2.086; C -0.336 0.512 4.356; Si 0.223 -0.910 3.271; C 1.995 -1.344 3.693; C -0.869 -2.397 3.598; O 0.117 -0.482 1.704; H -0.273 0.245 5.424; H -1.380 0.789 4.140; H 0.292 1.403 4.195; H 2.666 -0.487 3.519; H 2.092 -1.638 4.751; H 2.354 -2.185 3.077; H -0.562 -3.257 2.980; H -0.813 -2.706 4.655; H -1.923 -2.173 3.368", "run_times": ["ωB97X-D3(BJ) relaxations of a neutral species, with its vibrations, and its single points in four functionals and with spin–orbit coupling, and its ions at that structure, its Hartree–Fock orbitals and its dipole in small fields, in PySCF (16 atoms): 977 s on 8 vCPUs (AMD EPYC).", "ωB97X-D3(BJ) single points of a neutral and its cation, with the neutral's Hartree–Fock orbitals and G0W0 levels, in PySCF (16 atoms): 187 s on 8 vCPUs (AMD EPYC)."]}